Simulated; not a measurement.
{"formula": "Tl3Ba2US6", "space_group": "C2/m", "property": "refractive index and optical absorption", "method": {"name": "r²SCAN+rVV10 by independent particles, moved to HSE06's gap, without excitons, local fields, phonons or spin–orbit coupling", "program": "dft", "known_error": "We have no test on magnets, and in our tests on 54 other crystals with direct gaps over 1.2 eV, it missed the refractive index measured below the gap by 3% on average."}, "notes": ["In a magnet one shift for all transitions is crude, and those within an ion's own shell, which colour many such crystals, are missing. With Tl and uranium, spin–orbit coupling could lower the edge by anything from almost nothing to about 1.2 eV, and no value from this spectrum is corrected for that. If p, d or f levels of Tl and uranium form a band edge, spin–orbit coupling mixes them, which can brighten a weak or forbidden transition, though not one that parity forbids. r²SCAN+rVV10 misplaces the f levels of uranium, so the transitions from or to them are unreliable.", "Spin–orbit coupling, which is left out, splits a partly filled f shell, and may change the gap and this spectrum markedly.", "The onsets share the error of HSE06's gap. We have no test on such magnets, and in our tests on four magnetic dioxides of actinides HSE06 missed the measured gap by 0.3 eV on average.", "The remaining notes are on the crystal's structure and ground state.", "A partly filled 5f shell has several states in r²SCAN, and a calculation can end in one that is up to 0.1 eV per atom above the lowest, with another gap and another ranking of the magnetic orders.", "The ground state's moments on uranium are the spins alone, without the orbital moments that spin–orbit coupling brings. The real moments on uranium, and their order, may be quite different, or they may vanish.", "r²SCAN puts the filled 5f levels of uranium too high and the empty ones too low, so the real gap may be much wider than r²SCAN's.", "With spin–orbit coupling a gap in r²SCAN+rVV10 is usually too narrow, so it needn't be nearer the real one than the gap without.", "r²SCAN+rVV10 can choose the wrong magnetic order, or give one to a crystal that really has none."], "values": {"refractive_index_at_long_wavelengths": 2.45, "electronic_permittivity": 5.99, "refractive_index_at_589_nm": 2.63, "refractive_index_at_589_nm_by_polarisation": {"at 7° from a": 2.59, "along b": 2.6, "nearly perpendicular to the ab plane": 2.69}, "birefringence_at_long_wavelengths": 0.072, "birefringence_at_589_nm": 0.104, "abbe_number": null, "onset_of_direct_absorption_at_1_per_μm_eV": 2.84, "onset_above_band_gap_eV": 0.49, "onset_of_direct_absorption_at_10_per_μm_eV": 3.27, "direct_absorption_at_589_nm_per_μm": 0, "efficiency_of_an_ideal_solar_cell_0.5_μm_thick_by_direct_absorption_percent": 6.9}, "structure": {"cell": {"a": 7.633, "b": 13.117, "c": 7.544, "beta": 109.01}, "sites": [["Tl", "2a", 0, 0, 0], ["Tl", "4g", 0, 0.3361, 0], ["Ba", "4h", 0, 0.1663, 0.5], ["U", "2d", 0, 0.5, 0.5], ["S", "4i", 0.2887, 0, 0.7237], ["S", "8j", 0.2118, 0.3588, 0.7083]], "relaxed_in": "r²SCAN+rVV10", "starting_structure": "a calculated one from the Alexandria database"}, "ground_state": {"method": "r²SCAN+rVV10", "program": "dft", "energy_above_hull_meV_per_atom": 11, "magnetic_order": "antiferromagnetic"}, "notes_on_the_results": {"notes": ["Every transition is moved up by 0.95 eV, which makes the least direct gap 2.35 eV, as in HSE06. That is also its band gap.", "The transition across r²SCAN+rVV10's least direct gap is forbidden or nearly so: its Kane energy 2|p|²/m is under 0.01 eV. The first transition at that point whose mean Kane energy is 1 eV or more lies 2.28 eV higher.", "Direct absorption that is under 1 per μm, but can still matter in a thick piece, begins at the least direct gap of 2.35 eV.", "The polarisations' onsets lie close together: their spread, from where one reaches 1 per μm to where all do, is 0.05 eV.", "Up to 9 eV, the mean ε₂, smoothed by 0.1 eV, has a peak of 12 at 5.3 eV.", "The mean index rises by 0.1629 from 656 to 486 nm, for an Abbe number of 10.0, which doesn't count, since the crystal absorbs at or near those wavelengths.", "Sunlight (AM1.5G) offers 8.2 mA/cm² above the band gap of 2.35 eV, of which a film 500 nm thick on a mirror, with no reflection at its front, absorbs 3.7. With only the radiative loss of a perfect absorber with that gap, a film's efficiency would be 6.9%.", "The remaining notes are on the crystal's structure and ground state.", "The spins lie 7.5 Å or more apart and hardly couple, so they would be paramagnetic at all but the lowest temperatures."]}, "run_times": {"this_property": ["HSE06 single point with band energies, 2 runs (24 atoms, 12 k-points, bands at 5 k-points, spin-polarised): 9.4 to 23 min each on 32 vCPUs (Intel Xeon).", "PBEsol+U single point, 2 runs (24 atoms, 4 k-points, spin-polarised): 19 to 32 s each on 4 vCPUs (Intel Xeon).", "PBEsol+U search for the lowest filling of the orbitals (24 atoms, 4 k-points, spin-polarised, light settings): 25 s on 4 vCPUs (Intel Xeon).", "r²SCAN+rVV10 single point with independent-particle optics, 2 runs (24 atoms, 75 k-points, spin-polarised): 70 s (1 k-point for the optics, 82 empty bands) and 51 min (169 empty bands, k·p interpolation between the k-points) on 16 vCPUs.", "Together these used 31 vCPU-hours."]}}